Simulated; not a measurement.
{"step": "MoON* → MoO* + N*", "face": "β-Mo₂N(001)", "about": "Part of a network of reactions for the thermal atomic layer deposition of Mo2N on itself. The slab was cut from the crystal at rev-vdW-DF2's lattice (a = 4.244, c = 7.987 Å), and is 10.3 Å thick, with its lowest 67% of atoms held and Mo and N outermost. In rev-vdW-DF2 it had the lowest surface energy of 12 endings with the film's own formula, of 8 low-index faces that aren't polar, each in its smallest cell. In rev-vdW-DF2's tests of this slab with Cl, CO and an adatom, a finer k-mesh than the energies' moved an energy of adsorption by up to 0.03 eV (1.3%), a wider cell (where the site was the same) by 0.01 eV (0.4%), and more held layers by 0.01 eV (0.6%), where the percentages are of those energies' mean size. In rev-vdW-DF2 3.5% of the bulk crystal's phonon modes are imaginary, down to 125i cm⁻¹, so it may distort, though this slab didn't. By that functional's static energies this ending would take up more N wherever the film is stable, so a lone fragment here binds to a face that would probably be partly covered. Vibrations are taken on a rigid slab, so by the reduced mass the stretch of a bond to one of its N, other than H's, can be a quarter or more too low. The film is taken to be this form of the crystal, though it may grow in another, or be amorphous.", "method": "Plane-wave PAW DFT in our DFT code. rev-vdW-DF2 made the structures and vibrations, from starts that learned potentials proposed, and r²SCAN+rVV10, optB88-vdW and RPBE are single points on those structures. optB88-vdW is close kin to rev-vdW-DF2, so their agreement shows little, and RPBE has no dispersion, so it binds large fragments too weakly. A star marks what is adsorbed. Each fragment is alone in its cell on a clean face, where a film that grows is crowded and rough. Energies are electronic, with no zero-point energy unless they say so. The slab is Mo72N36, with its lowest 72 atoms held, in a cell of 1.08 nm² by 25 Å, with a dipole correction. Its k-mesh is 2×2 shifted for structures and 3×3 shifted for energies, which are extrapolated from a Gaussian smearing of 0.2 eV. Each energy had a search for lower electronic states. rev-vdW-DF2's also tested for a magnet, and the other methods have spin only where it found one. Wavenumbers are with the slab held still, so by the reduced mass the stretch of a bond to one of its atoms is too low, by up to about half where that atom is much the lighter. Reactants and products are each at their lowest found, and apart, from runs that aren't among those timed here. Atoms count as bonded within 1.22 times the sum of their covalent radii plus 0.1 Å, and hollows of different stacking aren't told apart.", "search": "The learned potential PET-MAD began 18 scans and 40 guesses with the bonds half made, and refined the lowest, which it also tried at 24 other places. Another learned potential climbed from 32 copies of the lowest tops. DFT tried 3 of the lowest paths, and a lower one may exist. Moves between sites and conformers are taken to be faster than the step. One calculator jumped between all these structures, which is the likely cause of any warning on its trajectory's energy.", "known_errors": ["Against 15 barriers of small molecules on Ru, Rh, Ir and NiAl, derived from measurements (three are those of functionals that match molecular beams, one of them RPBE), the mean absolute error was 0.41 eV (46% of the mean size) in rev-vdW-DF2, 0.50 (55%) in r²SCAN+rVV10, 0.35 (39%) in optB88-vdW and 0.16 (18%) in RPBE. On average rev-vdW-DF2 put the 7 from the gas 0.56 eV (77%) too low, the 5 splittings on the surface 0.29 eV (31%) too low and the 3 recombinations 0.28 eV (22%) too high. In rev-vdW-DF2, 29 differences between them of over 0.2 eV (0.87 on average) were 58% off, and 86% had the right sign. So rev-vdW-DF2 missed our pass mark (0.2 eV and 25%, with differences under 50% off and 85% right in sign). RPBE met it. Trends between faces are barely tested. No measured case had a halogen, a precursor or a large ligand, or was on Mo or a silicide.", "In all 26 whole reactions that were checked against tabulated enthalpies (of metal halides, carbonyls and RuO₄), all four methods put the way from the gaseous precursor to the film too far uphill, by a mean 1.6 to 1.9 eV a molecule (47% to 57% of the mean size). Their spread doesn't show this error, and how it's shared among the steps is unknown.", "A random 162 steps were searched again on PET-MAD alone, about three times as hard and from another seed. In rev-vdW-DF2 its top was over 0.1 eV lower (about 14% of a typical barrier) in 24, and that much higher in 11. Only 10 of the lower ones were converged saddles that lead to the products, and those were at most 0.5 eV lower.", "As a test of the program alone, VASP made r²SCAN+rVV10 single points on the same structures for 1099 steps of smaller fragments without spin. Its barriers differed from our DFT code's by a mean 0.004 eV (0.6% of their mean size), and by at most 0.03."], "outcome": "The top is a saddle that was converged on DFT's forces, with a negative curvature along its mode. DFT relaxations from its two sides gave the structures before and after it. Those could stop at 0.05 eV/Å, so either may be a shelf and no true minimum.", "top_above_the_reactants_eV": {"rev-vdW-DF2": 1.1, "r²SCAN+rVV10": 1.09, "optB88-vdW": 1.11, "RPBE": 1.14, "range": "0.05 eV, 5% of their mean size (0.02 eV without RPBE)"}, "reaction_energy_eV": {"rev-vdW-DF2": 0.26, "r²SCAN+rVV10": 0.45, "optB88-vdW": 0.31, "RPBE": 0.35, "range": "0.19 eV, 55% of their mean size (0.19 eV without RPBE)", "signs": "agree"}, "rates": {"about": "By transition-state theory, at kT/h over the highest in free energy of the top and the two sides, with no tunnelling, diffusion or count of equivalent paths. Where two fragments meet, a constant is per site, and is to be multiplied by both coverages. The adsorbate's atoms vibrate harmonically on a rigid slab, with imaginary modes and those under 50 cm⁻¹ raised to that, which understates the entropy of what is loosely bound.", "°C": [200, 300, 400], "forward": {"rev-vdW-DF2_zero_point_change_to_the_top_eV": -0.04, "rev-vdW-DF2_prefactor_over_the_top_at_300_°C_per_s": "8.4e+12", "log10_rate_constant_per_s": {"rev-vdW-DF2": [1.5, 3.6, 5.0], "r²SCAN+rVV10": [1.6, 3.6, 5.1], "optB88-vdW": [1.4, 3.5, 4.9], "RPBE": [1.1, 3.2, 4.7], "range": [0.5, 0.4, 0.4], "range_without_RPBE": [0.2, 0.1, 0.2]}}, "backward": {"rev-vdW-DF2_zero_point_change_to_the_top_eV": -0.01, "rev-vdW-DF2_prefactor_over_the_top_at_300_°C_per_s": "4.6e+12", "log10_rate_constant_per_s": {"rev-vdW-DF2": [3.7, 5.3, 6.4], "r²SCAN+rVV10": [5.8, 7.0, 7.9], "optB88-vdW": [4.2, 5.7, 6.7], "RPBE": [4.3, 5.8, 6.8], "range": [2.1, 1.7, 1.5], "range_without_RPBE": [2.1, 1.7, 1.5]}}}, "in_rev-vdW-DF2": {"apart": {"MoON*": "Mo to 4 Mo; N to 2 Mo; O to 1 Mo", "MoO*": "Mo to 4 Mo; O to 1 Mo", "N*": "N to 4 Mo"}, "along_the_path": {"before": {"eV_against_the_top_on_the_structures_mesh": -0.54, "parting_Mo1–N2_Å": 1.97, "bonded": "Mo to 4 Mo and 1 N; N to 2 Mo; O to 1 Mo"}, "top": {"eV_against_the_top_on_the_structures_mesh": 0.0, "parting_Mo1–N2_Å": 2.7, "bonded": "Mo to 4 Mo and 1 N; N to 3 Mo; O to 1 Mo"}, "after": {"eV_against_the_top_on_the_structures_mesh": -0.32, "parting_Mo1–N2_Å": 3.67, "bonded": "Mo to 4 Mo and 1 N; N to 4 Mo; O to 1 Mo"}}, "at_the_top": {"bonds_to_the_slab_Å": {"Mo1–N(s)": [1.97], "Mo1–Mo(s)": [2.46, 2.72, 2.84, 3.18], "N2–Mo(s)": [1.95, 2.06, 2.53], "O3–Mo(s)": [2.07]}, "own_bonds_Å": {"Mo1–O3": 1.83}, "bader_charge_e": -1.23, "bader_charges_e": {"Mo1": 0.92, "N2": -1.19, "O3": -0.96}, "work_function_eV": {"clean": 4.15, "with_it": 4.32}, "d_band_centre_of_the_bonded_atoms_when_clean_eV": -0.31, "largest_move_of_a_slab_atom_Å": 0.44, "wavenumbers_cm-1": "128i 80 171 194 270 353 366 540 736", "structure_Å": "Mo1 0.00 0.00 1.48; N2 -2.62 -0.20 0.89; O3 1.36 1.12 1.96; Mo(s) 1.24 -1.83 -0.29; Mo(s) -1.75 1.08 -0.29; N(s) -0.32 -0.47 -0.40; Mo(s) 1.40 1.24 -0.11; Mo(s) -1.98 -1.81 -0.22; Mo(s) -4.52 1.04 -0.23"}}, "run_times": ["a search for a fragment's poses with the learned potential PET-MAD (111 atoms): 770 s on 16 vCPUs (AMD EPYC).", "a search for a step's saddles with the learned potential PET-MAD (111 atoms): 815 s on 16 vCPUs (Intel Xeon).", "rev-vdW-DF2 search for a saddle and its ends in our DFT code, with the learned potential PET-MAD choosing the steps, 2 runs (111 atoms): 2,077 to 8,313 s each on 16 vCPUs (Intel Xeon).", "rev-vdW-DF2 relaxation of a slab in our DFT code (108 atoms): 56 s on 16 vCPUs (AMD EPYC).", "rev-vdW-DF2 single point on a slab in our DFT code, with a search for lower electronic states, 3 runs (108 to 111 atoms): 35 to 771 s each on 16 vCPUs (AMD EPYC, Intel Xeon).", "r²SCAN+rVV10 single point on a slab in our DFT code, with a search for lower electronic states, 2 runs (108 to 111 atoms): 332 to 487 s each on 16 vCPUs (Intel Xeon).", "optB88-vdW single point on a slab in our DFT code, with a search for lower electronic states, 2 runs (108 to 111 atoms): 131 to 247 s each on 16 vCPUs (Intel Xeon).", "RPBE single point on a slab in our DFT code, with a search for lower electronic states, 2 runs (108 to 111 atoms): 59 to 180 s each on 16 vCPUs (AMD EPYC, Intel Xeon).", "searches for saddles and their ends with a learned potential, and not DFT (111 atoms): 25 s on one shared H100.", "rev-vdW-DF2 force constants of an adsorbate by finite differences in our DFT code (111 atoms): 1,021 s on 16 vCPUs (Intel Xeon)."]}